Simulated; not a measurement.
{"formula": "Cs3GaTe3", "space_group": "C2/m", "property": "band gap", "method": {"name": "HSE06, without phonons or spin–orbit coupling, but for the values that name the coupling", "program": "dft", "known_error": "In our tests on 150 semiconductors to which it gave 1 to 4 eV, HSE06 missed the measured gap by 0.3 eV on average, and was up to about 1 eV too narrow in ionic ones."}, "notes": ["HSE06's band edges were sought on its k-mesh, at points where the ground state's bands lie at or near their edges, and where its own levels pointed to a narrower gap. So a place that symmetry doesn't fix is usually taken from those bands, and is only rough.", "The change that spin–orbit coupling makes to the gap is from HSE06 made self-consistent with it.", "In our tests on 16 gaps under 4 eV, HSE06 with the coupling was 0.2 eV narrower than measured on average, and it can be 1 eV narrower in an ionic crystal.", "Coordinates of k are in the reciprocal axes of the conventional cell."], "values": {"band_gap_eV": 2.42, "gap_type": "indirect", "valence_top_at": "zone-boundary point k = (0, 1, 0)", "conduction_bottom_at": "zone-boundary point k = (0, 1, 0.5)", "least_direct_gap_eV": 2.51, "least_direct_gap_at": "near k = (0.67, 0, −0.33)", "band_gap_with_spin_orbit_eV": 2.31, "least_direct_gap_with_spin_orbit_eV": 2.4}, "structure": {"cell": {"a": 10.095, "b": 14.409, "c": 9.101, "beta": 103.57}, "sites": [["Cs", "4g", 0, 0.1681, 0], ["Cs", "4h", 0, 0.2552, 0.5], ["Cs", "4i", 0.3908, 0, 0.1488], ["Ga", "4i", 0.1608, 0, 0.656], ["Te", "4i", 0.1089, 0, 0.3504], ["Te", "8j", 0.2137, 0.3527, 0.2187]], "relaxed_in": "r²SCAN+rVV10", "starting_structure": "a calculated one, made by putting other elements into a structure from the Materials Project or the Crystallography Open Database and relaxing it with the learned potential PET-OMat"}, "ground_state": {"method": "r²SCAN+rVV10", "program": "dft", "energy_above_hull_meV_per_atom": 15, "band_gap_eV": 1.91, "band_gap_with_spin_orbit_eV": 1.82, "magnetic_order": "none"}, "notes_on_the_results": {"notes": ["The remaining notes are on the crystal's structure and ground state.", "The crystal lies 15 meV per atom above another structure of this formula, one built by analogy with a form of Cs₃AlTe₃, in space group P2_1/c."]}, "run_times": {"this_property": ["HSE06 single point with band energies (14 atoms, 18 k-points, bands at 5 k-points): 15 s on 32 vCPUs (AMD EPYC).", "HSE06 single point with band energies (14 atoms, 8 k-points, bands at 2 k-points): 15 s on 16 vCPUs (AMD EPYC).", "HSE06+SOC single point with band energies (14 atoms, 8 k-points, bands at 2 k-points): 49 s on 32 vCPUs (AMD EPYC).", "Together these used 38 vCPU-minutes."]}}